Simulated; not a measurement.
{"formula": "Cd2PdF8", "space_group": "C2/m", "property": "spin–orbit splittings at the band edges", "method": {"name": "r²SCAN with spin–orbit coupling", "program": "dft", "known_error": "In our tests on 11 semiconductors with no atom heavier than tellurium, r²SCAN's split-off energies were typically 5% under the measured ones (in Carrier and Wei, arXiv:cond-mat/0403409), while its gaps are usually too narrow, and its spin splittings have had only one test against measurement (Sakano et al., arXiv:1205.3005)."}, "notes": ["The bands, and so the gap, were made self-consistent with spin–orbit coupling, with no atom moved.", "The crystal has an inversion, which with time reversal keeps every level twofold, so no band's spins are split.", "Coordinates of k are in the reciprocal axes of the conventional cell.", "The remaining notes are on the crystal's structure and ground state.", "In our tests on compounds of Rh, Ir, Pd, Pt or Au with oxygen or a halogen, the gap in r²SCAN was typically 30 to 50% narrower than HSE06's, which may itself be too wide."], "values": {"r²SCAN_gap_without_the_coupling_eV": 2.46, "r²SCAN_gap_with_the_coupling_eV": 2.45, "valence_top_at": "Γ", "conduction_bottom_at": "zone-boundary point k = (0, 0, 0.5)", "valence_spin_splitting_meV": 0, "valence_spin_splitting_coefficient_α_eV_Å": 0, "conduction_spin_splitting_meV": 0, "conduction_spin_splitting_coefficient_α_eV_Å": 0}, "structure": {"cell": {"a": 9.502, "b": 7.173, "c": 4.421, "beta": 98.71}, "sites": [["Cd", "4i", 0.3541, 0, 0.1892], ["Pd", "2a", 0, 0, 0], ["F", "4i", 0.1429, 0, 0.3531], ["F", "4i", 0.4081, 0, 0.7127], ["F", "8j", 0.1213, 0.1844, 0.8583]], "relaxed_in": "r²SCAN", "starting_structure": "a calculated one from the Alexandria database"}, "ground_state": {"method": "r²SCAN", "program": "dft", "energy_above_hull_meV_per_atom": 41, "magnetic_order": "none"}, "notes_on_the_results": {"notes": ["Without the coupling, neither edge is a threefold level that lies clear of the other bands, so no split-off energy is given."]}, "run_times": {"this_property": ["r²SCAN+SOC single point with band energies (11 atoms, 64 k-points, with a search for the band edges over many further k-points): 16 s on 16 vCPUs (Intel Xeon)."]}}